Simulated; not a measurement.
{"material": "amorphous La₅₄Y₂₄Al₂₂ oxynitride with 48% N", "nominal_atomic_percent": {"Al": 9.96, "La": 24.44, "N": 26.28, "O": 28.47, "Y": 10.86}, "how_its_cells_were_made": "The learned potential PET-MAD-S 1.6 cooled 6 melts of about 98 atoms (starting temperature 3700 to 4400 K) at 80 to 270 K/ps, with its pressure corrected to DFT's, to 45% of their starting temperature, and then to 300 K in a few ps. VASP, in r²SCAN+rVV10 without spin, then relaxed each glass's atoms and volume at 0 K. Springs kept the hot anions from pairing. So fast a quench leaves more disorder than a real glass has, and the composition may really crystallise or unmix.", "cell": "Number 1 of 6. One cell's values scatter about the glass's.", "atoms_in_the_cell": {"Al": 10, "La": 23, "N": 25, "O": 27, "Y": 10}, "structure": {"method": "A learned potential's quench, last relaxed in r²SCAN+rVV10 by our DFT code.", "cubic_cell_side_angstrom": 11.723, "positions_angstrom": {"Al": [[8.44, 6.34, 8.72], [6.73, 3.85, 9.23], [3.43, 5.81, 4.52], [10.09, 8.07, 6.91], [2.6, 5.6, 2.19], [11.17, 9.62, 5.17], [0.67, 3.0, 11.28], [11.35, 4.83, 1.64], [6.78, 8.71, 1.68], [0.62, 7.28, 3.44]], "La": [[6.29, 1.1, 7.61], [3.44, 9.83, 8.45], [3.48, 5.18, 10.48], [11.06, 1.16, 2.9], [0.5, 6.93, 11.47], [11.59, 0.01, 11.17], [1.16, 6.23, 6.89], [6.09, 6.06, 3.12], [5.91, 0.02, 3.45], [8.94, 0.24, 5.42], [5.82, 7.72, 10.04], [2.63, 1.53, 9.16], [2.12, 0.14, 5.21], [8.45, 3.84, 6.49], [0.16, 9.15, 8.86], [9.35, 6.73, 4.15], [5.69, 11.3, 10.74], [5.16, 5.9, 7.1], [10.18, 8.94, 1.86], [3.78, 8.51, 1.04], [2.62, 2.43, 2.03], [11.41, 1.73, 7.26], [4.62, 3.02, 5.01]], "N": [[3.98, 1.17, 3.88], [8.37, 7.2, 10.33], [0.11, 9.04, 3.58], [3.91, 4.56, 3.18], [2.72, 6.39, 0.55], [7.79, 5.03, 4.54], [5.89, 4.88, 10.51], [4.23, 9.51, 10.74], [4.85, 6.87, 5.06], [5.38, 9.4, 2.83], [11.51, 2.28, 9.68], [11.24, 6.68, 1.99], [11.33, 11.45, 5.51], [8.55, 4.42, 8.95], [6.72, 2.05, 9.82], [2.46, 7.01, 3.49], [8.12, 7.55, 2.29], [11.46, 4.63, 11.52], [2.6, 3.09, 11.05], [9.67, 9.23, 8.27], [0.58, 1.67, 0.95], [0.55, 6.56, 9.09], [5.85, 7.4, 0.68], [9.34, 8.9, 5.45], [4.46, 0.14, 8.74]], "O": [[8.86, 1.52, 7.56], [7.05, 7.09, 7.8], [1.23, 4.45, 2.41], [9.69, 6.4, 7.36], [1.45, 11.11, 9.25], [2.04, 1.63, 6.91], [11.71, 6.12, 4.74], [11.6, 4.11, 6.97], [10.35, 3.86, 2.75], [0.11, 8.45, 6.56], [3.3, 9.98, 6.04], [7.02, 4.32, 1.76], [10.02, 2.57, 5.08], [9.26, 11.72, 10.63], [6.91, 11.01, 6.11], [1.18, 2.09, 3.95], [6.06, 3.65, 7.51], [8.47, 0.86, 3.12], [6.88, 9.83, 9.19], [11.06, 9.19, 11.13], [6.8, 2.13, 5.01], [3.93, 7.12, 8.54], [3.01, 4.9, 5.98], [6.04, 0.9, 1.15], [8.47, 2.39, 0.39], [7.59, 9.95, 0.63], [10.37, 11.24, 1.45]], "Y": [[3.89, 8.69, 4.42], [7.75, 6.06, 0.35], [7.59, 9.23, 7.13], [0.08, 3.9, 4.57], [6.32, 2.92, 0.21], [8.35, 0.3, 0.97], [8.83, 9.43, 10.31], [8.99, 2.07, 9.93], [10.94, 4.69, 9.2], [8.26, 3.21, 3.22]]}}, "density": {"method": "The volume that VASP's r²SCAN+rVV10 gave after the learned potential's quench.", "known_error": "It was 4% from the measured density (root mean square) in 45 oxide glasses and dense films.", "g_per_cm3": 5.29}, "thermal_conductivity": {"method": "Calculated by the harmonic theory of Allen and Feldman, in r²SCAN+rVV10 without spin, by our plane-wave PAW DFT code. That relaxed the cell's atoms again at its volume, to 0.003 eV/Å, and found its force constants by perturbation theory, at 500 eV and Γ. They were interpolated to 4×4×4 wavevectors, with the long-ranged forces of the Born charges. A mode's diffusivity sums its couplings to the others by the heat flux, and we gave that sum's delta function a Gaussian's standard deviation of 1 meV, which is four spacings of the lower half of the modes. The modes have Bose–Einstein statistics, and the structure is frozen at every temperature. Anharmonicity, the long free paths of sound waves, any electrons' heat and a film's interfaces are left out.", "known_error": "It usually reads low, and it failed its check on films. For about 55 bulk oxide glasses at room temperature, it gave a median 0.8 of the measured value, and 0.65 to 1.1 for eight in ten. About a quarter of those were measured as diffusivities, which we multiplied by our own heat capacities. For 19 oxide and nitride films the median was 0.8 too, but that range was 0.5 to 1.6, and it predicted the changes between one laboratory's films no better than assuming none. In–Zn and In–Ga–Zn oxides read 0.45 to 0.75, and no oxide of Hf or Zr could be checked. Other temperatures are nearly unchecked, and the cold values can be much lower still, as Si₃N₄'s was at 100 K.", "at_300_k_w_per_m_k": 0.668, "along_x_y_and_z_at_300_k_w_per_m_k": [0.61, 0.676, 0.717], "by_temperature_w_per_m_k": {"100 K": 0.359, "150 K": 0.481, "200 K": 0.568, "250 K": 0.627, "300 K": 0.668, "400 K": 0.716, "500 K": 0.742, "600 K": 0.758}}, "dielectric_response": {"method": "Perturbation theory in r²SCAN+rVV10 by our DFT code, on a shifted 2×2×2 mesh, with the ions' part from the harmonic modes at Γ. One soft mode can dominate that part in a cell.", "known_error": "These weren't themselves checked against measurements. In 356 oxide cells both constants were a median 2% above those of a method in VASP, whose static constant erred by about 25% against measured oxides. That one was 1.6 to 1.8 times too high for five of nine films with much La or Zr, and only 0.4 to 0.6 of the four highest measured constants, those of Nb₂O₅, SrTa₂O₆, LaLuO₃ and a bismuth borate.", "electronic_dielectric_constant": 5.19, "static_dielectric_constant": 21.8, "mean_born_charges_e": {"Al": 2.4, "La": 3.9, "N": -3.16, "O": -2.62, "Y": 3.61}}, "notes_on_the_results": {"remarks": ["1 of the 6 melts showed Bragg peaks at first, and ended amorphous only when cooled again, faster."]}, "run_times": ["r²SCAN+rVV10 relaxation, perturbation theory with a field and Allen–Feldman sums in our DFT code (95 atoms): 549 s on 16 vCPUs (AMD EPYC)."]}